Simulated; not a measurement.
{"series": "Core levels after adsorption of WOCl4 on the close-packed faces of bare metals", "what_changes": "the metal", "about": "These values are gathered from the members' own records, and the series may have further members that aren't given here. A pair of members is compared in the methods that have both. The methods disagree on it if two put it in opposite orders, each by more than any stated margin, and it's otherwise too close to tell if one is within that margin. Signs are counted likewise. A percentage is null where the mean size is within the margin. Agreement between methods doesn't show that they're right.", "quantities": [{"quantity": "W 4f7/2 binding energy from the Fermi level, in eV", "methods_and_checks": ["Plane-wave PAW DFT in VASP 6.6.1, as the difference of total energies with and without a core hole, corrected on a surface for the hole's periodic images. Each functional takes the same structure, which r²SCAN+rVV10 in our DFT code relaxed, mostly from a learned potential's proposal. Each element's binding energies are tied to one measured line, so the functionals' agreement on their size shows little, and it's their changes between members that test them. The runs have a frozen core, and on our test molecules r²SCAN's 2p shifts of Al, Si, P and S were on average 6 to 7% larger than all-electron PySCF's, by up to 0.6 eV, and some metals' were off by as large a share or more. A small shift whose initial- and final-state parts nearly cancel can be off by a larger one. A member with unlike atoms of an element gives the sort that its note names. Unless the quantity names an element, that atom can be of another element from one member to the next, as the one that binds comes first. Outside metals each face has its own zero, its vacuum level, so a change of binding energy between faces includes that of their potentials, and spectra wouldn't show it as it stands. Members can differ in their site and coverage, and their own records have the known errors."], "members": [{"member": "bare Mo(110)", "note": "4f7/2 of W in WOCl4, bonded to O and 4 Cl, and to 4 Mo of the surface; its own record has a doubt; its sort is unchecked against measurements", "r²SCAN": 31.77, "RPBE": 31.78, "PBEsol": 31.79}, {"member": "bare Rh(111)", "note": "4f7/2 of W in WOCl4, bonded to O and 4 Cl, and to 2 Rh of the surface; its own record has a doubt; its sort is unchecked against measurements", "r²SCAN": 33.08, "RPBE": 32.94, "PBEsol": 32.9}, {"member": "bare Ir(111)", "note": "4f7/2 of W in WOCl4, bonded to O and 4 Cl, and to 2 Ir of the surface; its own record has a doubt; its sort is unchecked against measurements", "r²SCAN": 33.02, "RPBE": 32.88, "PBEsol": 32.84}], "agreement": {"margin": 0.1, "all methods": {"on_each_member's_sign": {"agree": 3, "disagree": 0}, "on_each_pair's_order": {"agree": 2, "disagree": 0, "too_close_to_tell": 1}}, "RPBE against r²SCAN": {"on_each_member's_sign": {"agree": 3, "disagree": 0}, "on_each_pair's_order": {"agree": 2, "disagree": 0, "too_close_to_tell": 1}, "mean_difference": -0.09, "mean_absolute_difference_as_percent_of_the_mean_size": 0.3, "mean_absolute_difference_in_changes_between_members_as_percent_of_their_mean_size": 11.5}, "PBEsol against r²SCAN": {"on_each_member's_sign": {"agree": 3, "disagree": 0}, "on_each_pair's_order": {"agree": 2, "disagree": 0, "too_close_to_tell": 1}, "mean_difference": -0.113, "mean_absolute_difference_as_percent_of_the_mean_size": 0.4, "mean_absolute_difference_in_changes_between_members_as_percent_of_their_mean_size": 15.3}}}, {"quantity": "shift from free WOCl4's W bonded to O and 4 Cl, in eV", "methods_and_checks": ["Plane-wave PAW DFT in VASP 6.6.1, as the difference of total energies with and without a core hole, corrected on a surface for the hole's periodic images. Each functional takes the same structure, which r²SCAN+rVV10 in our DFT code relaxed, mostly from a learned potential's proposal. Each element's binding energies are tied to one measured line, so the functionals' agreement on their size shows little, and it's their changes between members that test them. The runs have a frozen core, and on our test molecules r²SCAN's 2p shifts of Al, Si, P and S were on average 6 to 7% larger than all-electron PySCF's, by up to 0.6 eV, and some metals' were off by as large a share or more. A small shift whose initial- and final-state parts nearly cancel can be off by a larger one. A member with unlike atoms of an element gives the sort that its note names. Unless the quantity names an element, that atom can be of another element from one member to the next, as the one that binds comes first. Outside metals each face has its own zero, its vacuum level, so a change of binding energy between faces includes that of their potentials, and spectra wouldn't show it as it stands. Members can differ in their site and coverage, and their own records have the known errors."], "members": [{"member": "bare Mo(110)", "note": "4f7/2 of W in WOCl4, bonded to O and 4 Cl, and to 4 Mo of the surface; counted from free WOCl4's W bonded to O and 4 Cl; its own record has a doubt; its sort is unchecked against measurements", "r²SCAN": -6.49, "RPBE": -6.18, "PBEsol": -5.88}, {"member": "bare Rh(111)", "note": "4f7/2 of W in WOCl4, bonded to O and 4 Cl, and to 2 Rh of the surface; counted from free WOCl4's W bonded to O and 4 Cl; its own record has a doubt; its sort is unchecked against measurements", "r²SCAN": -4.67, "RPBE": -4.51, "PBEsol": -4.22}, {"member": "bare Ir(111)", "note": "4f7/2 of W in WOCl4, bonded to O and 4 Cl, and to 2 Ir of the surface; counted from free WOCl4's W bonded to O and 4 Cl; its own record has a doubt; its sort is unchecked against measurements", "r²SCAN": -4.31, "RPBE": -4.18, "PBEsol": -3.92}], "agreement": {"margin": 0.1, "all methods": {"on_each_member's_sign": {"agree": 3, "disagree": 0}, "on_each_pair's_order": {"agree": 3, "disagree": 0}}, "RPBE against r²SCAN": {"on_each_member's_sign": {"agree": 3, "disagree": 0}, "on_each_pair's_order": {"agree": 3, "disagree": 0}, "mean_difference": 0.2, "mean_absolute_difference_as_percent_of_the_mean_size": 3.9, "mean_absolute_difference_in_changes_between_members_as_percent_of_their_mean_size": 8.3}, "PBEsol against r²SCAN": {"on_each_member's_sign": {"agree": 3, "disagree": 0}, "on_each_pair's_order": {"agree": 3, "disagree": 0}, "mean_difference": 0.483, "mean_absolute_difference_as_percent_of_the_mean_size": 9.4, "mean_absolute_difference_in_changes_between_members_as_percent_of_their_mean_size": 10.1}}}, {"quantity": "Cl 2p3/2 binding energy from the Fermi level, in eV", "methods_and_checks": ["Plane-wave PAW DFT in VASP 6.6.1, as the difference of total energies with and without a core hole, corrected on a surface for the hole's periodic images. Each functional takes the same structure, which r²SCAN+rVV10 in our DFT code relaxed, mostly from a learned potential's proposal. Each element's binding energies are tied to one measured line, so the functionals' agreement on their size shows little, and it's their changes between members that test them. The runs have a frozen core, and on our test molecules r²SCAN's 2p shifts of Al, Si, P and S were on average 6 to 7% larger than all-electron PySCF's, by up to 0.6 eV, and some metals' were off by as large a share or more. A small shift whose initial- and final-state parts nearly cancel can be off by a larger one. A member with unlike atoms of an element gives the sort that its note names. Unless the quantity names an element, that atom can be of another element from one member to the next, as the one that binds comes first. Outside metals each face has its own zero, its vacuum level, so a change of binding energy between faces includes that of their potentials, and spectra wouldn't show it as it stands. Members can differ in their site and coverage, and their own records have the known errors."], "members": [{"member": "bare Mo(110)", "note": "2p3/2 of Cl in WOCl4, bonded to W, and to 3 Mo of the surface; its own record has a doubt; its sort is unchecked against measurements", "r²SCAN": 199.47, "RPBE": 199.49, "PBEsol": 199.52}, {"member": "bare Rh(111)", "note": "2p3/2 of Cl in WOCl4, bonded to W, and to 2 Rh of the surface; the mean of 1 at 198.36 and 1 at 198.74 in r²SCAN; its own record has a doubt; its sort is unchecked against measurements", "r²SCAN": 198.55, "RPBE": 198.62, "PBEsol": 198.67}, {"member": "bare Ir(111)", "note": "2p3/2 of Cl in WOCl4, bonded to W, and to Ir of the surface; the mean of 1 at 197.68 and 2 at 198.18 in r²SCAN; its own record has a doubt; its sort is unchecked against measurements", "r²SCAN": 198.01, "RPBE": 198.12, "PBEsol": 198.16}], "agreement": {"margin": 0.1, "all methods": {"on_each_member's_sign": {"agree": 3, "disagree": 0}, "on_each_pair's_order": {"agree": 3, "disagree": 0}}, "RPBE against r²SCAN": {"on_each_member's_sign": {"agree": 3, "disagree": 0}, "on_each_pair's_order": {"agree": 3, "disagree": 0}, "mean_difference": 0.0667, "mean_absolute_difference_as_percent_of_the_mean_size": 0.0, "mean_absolute_difference_in_changes_between_members_as_percent_of_their_mean_size": 6.2}, "PBEsol against r²SCAN": {"on_each_member's_sign": {"agree": 3, "disagree": 0}, "on_each_pair's_order": {"agree": 3, "disagree": 0}, "mean_difference": 0.107, "mean_absolute_difference_as_percent_of_the_mean_size": 0.1, "mean_absolute_difference_in_changes_between_members_as_percent_of_their_mean_size": 6.8}}}, {"quantity": "shift from free WOCl4's Cl bonded to W, in eV", "methods_and_checks": ["Plane-wave PAW DFT in VASP 6.6.1, as the difference of total energies with and without a core hole, corrected on a surface for the hole's periodic images. Each functional takes the same structure, which r²SCAN+rVV10 in our DFT code relaxed, mostly from a learned potential's proposal. Each element's binding energies are tied to one measured line, so the functionals' agreement on their size shows little, and it's their changes between members that test them. The runs have a frozen core, and on our test molecules r²SCAN's 2p shifts of Al, Si, P and S were on average 6 to 7% larger than all-electron PySCF's, by up to 0.6 eV, and some metals' were off by as large a share or more. A small shift whose initial- and final-state parts nearly cancel can be off by a larger one. A member with unlike atoms of an element gives the sort that its note names. Unless the quantity names an element, that atom can be of another element from one member to the next, as the one that binds comes first. Outside metals each face has its own zero, its vacuum level, so a change of binding energy between faces includes that of their potentials, and spectra wouldn't show it as it stands. Members can differ in their site and coverage, and their own records have the known errors."], "members": [{"member": "bare Mo(110)", "note": "2p3/2 of Cl in WOCl4, bonded to W, and to 3 Mo of the surface; counted from free WOCl4's Cl bonded to W; its own record has a doubt; its sort is unchecked against measurements", "r²SCAN": -1.91, "RPBE": -1.97, "PBEsol": -1.75}, {"member": "bare Rh(111)", "note": "2p3/2 of Cl in WOCl4, bonded to W, and to 2 Rh of the surface; the mean of 1 at -2.51 and 1 at -2.13 in r²SCAN; counted from free WOCl4's Cl bonded to W; its own record has a doubt; its sort is unchecked against measurements", "r²SCAN": -2.32, "RPBE": -2.32, "PBEsol": -2.06}, {"member": "bare Ir(111)", "note": "2p3/2 of Cl in WOCl4, bonded to W, and to Ir of the surface; the mean of 1 at -2.76 and 2 at -2.27 in r²SCAN; counted from free WOCl4's Cl bonded to W; its own record has a doubt; its sort is unchecked against measurements", "r²SCAN": -2.43, "RPBE": -2.43, "PBEsol": -2.22}], "agreement": {"margin": 0.1, "all methods": {"on_each_member's_sign": {"agree": 3, "disagree": 0}, "on_each_pair's_order": {"agree": 3, "disagree": 0}}, "RPBE against r²SCAN": {"on_each_member's_sign": {"agree": 3, "disagree": 0}, "on_each_pair's_order": {"agree": 3, "disagree": 0}, "mean_difference": -0.02, "mean_absolute_difference_as_percent_of_the_mean_size": 0.9, "mean_absolute_difference_in_changes_between_members_as_percent_of_their_mean_size": 11.5}, "PBEsol against r²SCAN": {"on_each_member's_sign": {"agree": 3, "disagree": 0}, "on_each_pair's_order": {"agree": 3, "disagree": 0}, "mean_difference": 0.21, "mean_absolute_difference_as_percent_of_the_mean_size": 9.5, "mean_absolute_difference_in_changes_between_members_as_percent_of_their_mean_size": 19.2}}}, {"quantity": "O 1s binding energy from the Fermi level, in eV", "methods_and_checks": ["Plane-wave PAW DFT in VASP 6.6.1, as the difference of total energies with and without a core hole, corrected on a surface for the hole's periodic images. Each functional takes the same structure, which r²SCAN+rVV10 in our DFT code relaxed, mostly from a learned potential's proposal. Each element's binding energies are tied to one measured line, so the functionals' agreement on their size shows little, and it's their changes between members that test them. The runs have a frozen core, and on our test molecules r²SCAN's 2p shifts of Al, Si, P and S were on average 6 to 7% larger than all-electron PySCF's, by up to 0.6 eV, and some metals' were off by as large a share or more. A small shift whose initial- and final-state parts nearly cancel can be off by a larger one. A member with unlike atoms of an element gives the sort that its note names. Unless the quantity names an element, that atom can be of another element from one member to the next, as the one that binds comes first. Outside metals each face has its own zero, its vacuum level, so a change of binding energy between faces includes that of their potentials, and spectra wouldn't show it as it stands. Members can differ in their site and coverage, and their own records have the known errors."], "members": [{"member": "bare Mo(110)", "note": "1s of O in WOCl4, bonded to W, and to 3 Mo of the surface; its own record has a doubt; its sort is unchecked against measurements", "r²SCAN": 530.78, "RPBE": 530.88, "PBEsol": 531.12}, {"member": "bare Rh(111)", "note": "1s of O in WOCl4, bonded to W, and to Rh of the surface; its own record has a doubt; its sort is unchecked against measurements", "r²SCAN": 530.53, "RPBE": 530.55, "PBEsol": 530.71}, {"member": "bare Ir(111)", "note": "1s of O in WOCl4, bonded to W, and to Ir of the surface; its own record has a doubt; its sort is unchecked against measurements", "r²SCAN": 530.23, "RPBE": 530.29, "PBEsol": 530.47}], "agreement": {"margin": 0.1, "all methods": {"on_each_member's_sign": {"agree": 3, "disagree": 0}, "on_each_pair's_order": {"agree": 3, "disagree": 0}}, "RPBE against r²SCAN": {"on_each_member's_sign": {"agree": 3, "disagree": 0}, "on_each_pair's_order": {"agree": 3, "disagree": 0}, "mean_difference": 0.06, "mean_absolute_difference_as_percent_of_the_mean_size": 0.0, "mean_absolute_difference_in_changes_between_members_as_percent_of_their_mean_size": 14.5}, "PBEsol against r²SCAN": {"on_each_member's_sign": {"agree": 3, "disagree": 0}, "on_each_pair's_order": {"agree": 3, "disagree": 0}, "mean_difference": 0.253, "mean_absolute_difference_as_percent_of_the_mean_size": 0.0, "mean_absolute_difference_in_changes_between_members_as_percent_of_their_mean_size": 29.1}}}, {"quantity": "shift from free WOCl4's O bonded to W, in eV", "methods_and_checks": ["Plane-wave PAW DFT in VASP 6.6.1, as the difference of total energies with and without a core hole, corrected on a surface for the hole's periodic images. Each functional takes the same structure, which r²SCAN+rVV10 in our DFT code relaxed, mostly from a learned potential's proposal. Each element's binding energies are tied to one measured line, so the functionals' agreement on their size shows little, and it's their changes between members that test them. The runs have a frozen core, and on our test molecules r²SCAN's 2p shifts of Al, Si, P and S were on average 6 to 7% larger than all-electron PySCF's, by up to 0.6 eV, and some metals' were off by as large a share or more. A small shift whose initial- and final-state parts nearly cancel can be off by a larger one. A member with unlike atoms of an element gives the sort that its note names. Unless the quantity names an element, that atom can be of another element from one member to the next, as the one that binds comes first. Outside metals each face has its own zero, its vacuum level, so a change of binding energy between faces includes that of their potentials, and spectra wouldn't show it as it stands. Members can differ in their site and coverage, and their own records have the known errors."], "members": [{"member": "bare Mo(110)", "note": "1s of O in WOCl4, bonded to W, and to 3 Mo of the surface; counted from free WOCl4's O bonded to W; its own record has a doubt; its sort is unchecked against measurements", "r²SCAN": -3.43, "RPBE": -3.34, "PBEsol": -3.02}, {"member": "bare Rh(111)", "note": "1s of O in WOCl4, bonded to W, and to Rh of the surface; counted from free WOCl4's O bonded to W; its own record has a doubt; its sort is unchecked against measurements", "r²SCAN": -3.18, "RPBE": -3.14, "PBEsol": -2.87}, {"member": "bare Ir(111)", "note": "1s of O in WOCl4, bonded to W, and to Ir of the surface; counted from free WOCl4's O bonded to W; its own record has a doubt; its sort is unchecked against measurements", "r²SCAN": -3.06, "RPBE": -3.02, "PBEsol": -2.76}], "agreement": {"margin": 0.1, "all methods": {"on_each_member's_sign": {"agree": 3, "disagree": 0}, "on_each_pair's_order": {"agree": 3, "disagree": 0}}, "RPBE against r²SCAN": {"on_each_member's_sign": {"agree": 3, "disagree": 0}, "on_each_pair's_order": {"agree": 3, "disagree": 0}, "mean_difference": 0.0567, "mean_absolute_difference_as_percent_of_the_mean_size": 1.8, "mean_absolute_difference_in_changes_between_members_as_percent_of_their_mean_size": 13.5}, "PBEsol against r²SCAN": {"on_each_member's_sign": {"agree": 3, "disagree": 0}, "on_each_pair's_order": {"agree": 3, "disagree": 0}, "mean_difference": 0.34, "mean_absolute_difference_as_percent_of_the_mean_size": 10.5, "mean_absolute_difference_in_changes_between_members_as_percent_of_their_mean_size": 29.7}}}, {"quantity": "shift from the substrate's own line, of a surface atom that the species has changed, in eV", "methods_and_checks": ["Plane-wave PAW DFT in VASP 6.6.1, as the difference of total energies with and without a core hole, corrected on a surface for the hole's periodic images. Each functional takes the same structure, which r²SCAN+rVV10 in our DFT code relaxed, mostly from a learned potential's proposal. Each element's binding energies are tied to one measured line, so the functionals' agreement on their size shows little, and it's their changes between members that test them. The runs have a frozen core, and on our test molecules r²SCAN's 2p shifts of Al, Si, P and S were on average 6 to 7% larger than all-electron PySCF's, by up to 0.6 eV, and some metals' were off by as large a share or more. A small shift whose initial- and final-state parts nearly cancel can be off by a larger one. A member with unlike atoms of an element gives the sort that its note names. Unless the quantity names an element, that atom can be of another element from one member to the next, as the one that binds comes first. Outside metals each face has its own zero, its vacuum level, so a change of binding energy between faces includes that of their potentials, and spectra wouldn't show it as it stands. Members can differ in their site and coverage, and their own records have the known errors."], "members": [{"member": "bare Mo(110)", "note": "3d5/2 of surface Mo bonded to 10 Mo, and to O, W and Cl of the species; its own record has a doubt; its sort is unchecked against measurements", "r²SCAN": -0.04, "RPBE": -0.06, "PBEsol": -0.06}, {"member": "bare Rh(111)", "note": "3d5/2 of surface Rh bonded to 9 Rh, and to O of the species; its own record has a doubt; its sort is unchecked against measurements", "r²SCAN": -0.15, "RPBE": -0.17, "PBEsol": -0.17}, {"member": "bare Ir(111)", "note": "4f7/2 of surface Ir bonded to 9 Ir, and to O of the species; its own record has a doubt; its sort is unchecked against measurements", "r²SCAN": -0.08, "RPBE": -0.08, "PBEsol": -0.07}], "agreement": {"margin": 0.1, "all methods": {"on_each_member's_sign": {"agree": 1, "disagree": 0, "too_close_to_tell": 2}, "on_each_pair's_order": {"agree": 1, "disagree": 0, "too_close_to_tell": 2}}, "RPBE against r²SCAN": {"on_each_member's_sign": {"agree": 1, "disagree": 0, "too_close_to_tell": 2}, "on_each_pair's_order": {"agree": 1, "disagree": 0, "too_close_to_tell": 2}, "mean_difference": -0.0133, "mean_absolute_difference_as_percent_of_the_mean_size": null, "mean_absolute_difference_in_changes_between_members_as_percent_of_their_mean_size": null}, "PBEsol against r²SCAN": {"on_each_member's_sign": {"agree": 1, "disagree": 0, "too_close_to_tell": 2}, "on_each_pair's_order": {"agree": 1, "disagree": 0, "too_close_to_tell": 2}, "mean_difference": -0.01, "mean_absolute_difference_as_percent_of_the_mean_size": null, "mean_absolute_difference_in_changes_between_members_as_percent_of_their_mean_size": null}}}]}